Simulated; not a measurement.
{"formula": "GaTiTaO6", "space_group": "P4_2nm", "property": "effective masses", "method": {"name": "r²SCAN without spin–orbit coupling or phonons, as the bare bands' conductivity masses, averaged over each edge's carriers at 300 K", "program": "The DFT code and BoltzTraP2 26.3.1", "known_error": "In our tests against HSE06 with spin–orbit coupling, r²SCAN's mean masses were 8% off for the electrons of 12 semiconductors and 13% off for the holes of nine, which were mostly too light."}, "notes": ["A carrier's mass is the harmonic mean over directions.", "The distance to the next band is the least at one k-point, among the states within 0.1 eV of the edge.", "The remaining notes are on the crystal's structure and ground state.", "The gap in r²SCAN is typically 20 to 30% too narrow, by our tests."], "values": {"electron_mass_mₑ": 1.2, "electron_masses_by_direction_mₑ": {"in the ab plane": 2.1, "along c": 0.64}, "electron_density_of_states_mass_mₑ": 1.4, "effective_density_of_conduction_states_at_300_K_per_cm3": 3.9e+19, "conduction_bottom_at": "Γ", "distance_to_the_next_conduction_band_eV": 0.45, "hole_mass_mₑ": 1.8, "hole_masses_by_direction_mₑ": {"in the ab plane": 1.6, "along c": 2.3}, "hole_density_of_states_mass_mₑ": 1.8, "effective_density_of_valence_states_at_300_K_per_cm3": 6.2e+19, "valence_top_at": "Γ", "distance_to_the_next_valence_band_eV": 0.31}, "structure": {"cell": {"a": 4.624, "c": 8.992}, "sites": [["Ga", "2a", 0, 0, 0], ["Ti", "2a", 0, 0, 0.332], ["Ta", "2a", 0, 0, 0.666], ["O", "4c", 0.1953, 0.1953, 0.1673], ["O", "4c", 0.1955, 0.1955, 0.4982], ["O", "4c", 0.199, 0.199, 0.8321]], "relaxed_in": "r²SCAN", "starting_structure": "a calculated one from the Materials Project"}, "ground_state": {"method": "r²SCAN", "program": "dft", "energy_above_hull_meV_per_atom": 24, "magnetic_order": "none"}, "run_times": {"this_property": ["r²SCAN single point with band energies, 2 runs (18 atoms, 75 k-points): 13 s (bands at 9 k-points) and 20 s (bands at 40 k-points) on 4 vCPUs (AMD EPYC).", "r²SCAN single point with band energies, 4 runs (18 atoms, 75 k-points): from 14 s (bands at 96 k-points) to 25 s (bands at 320 k-points) on 16 vCPUs (AMD EPYC), summing to 77 s.", "BoltzTraP2, band interpolation and Boltzmann transport (18 atoms, 3 bands, 242 irreducible k-points): 10 s on 4 vCPUs (AMD EPYC).", "Together these used 23 vCPU-minutes."]}}